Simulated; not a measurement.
{"series": "The ions of LaMeₙ, in the gas", "what_changes": "the number of Me ligands, n", "about": "These values are gathered from the members' own records, and the series may have further members that aren't given here. A pair of members is compared in the methods that have both. The methods disagree on it if two put it in opposite orders, each by more than any stated margin, and it's otherwise too close to tell if one is within that margin. Signs are counted likewise. A percentage is null where the mean size is within the margin. Agreement between methods doesn't show that they're right.", "quantities": [{"quantity": "the vertical ionisation energy, in eV", "methods_and_checks": ["Single points in PySCF, in a triple-zeta basis with diffuse functions (quadruple zeta for CCSD(T)), on ωB97X-D3(BJ) structures, with a shared spin–orbit shift and, unless the value is vertical, zero-point energy. A member may never have been made. The check that follows covers only the members that are marked as within it. On 24 measured vertical ionisation energies of transition metals' compounds (d⁰ and d¹⁰ halides and oxides, metallocenes and two carbonyls), ωB97M-V is off by a mean of 0.22 eV (2.3%), which passes the limit of 5% that was set beforehand, as do its trends."], "members": [{"member": "LaMe", "note": "The lowest state of LaMe⁺ at the neutral's structure differs from the neutral's by more than one electron's orbital, so a spectrum's first strong band may be another's.", "ωB97M-V": 5.4, "PBE0-D3(BJ)": 5.41, "r²SCAN-D4": 5.45, "B2GP-PLYP-D3(BJ)": 5.49, "CCSD(T)": 5.61}, {"member": "LaMe2", "ωB97M-V": 5.24, "PBE0-D3(BJ)": 5.35, "r²SCAN-D4": 5.34, "B2GP-PLYP-D3(BJ)": 5.34, "CCSD(T)": 5.34}, {"member": "LaMe3", "ωB97M-V": 8.21, "PBE0-D3(BJ)": 7.85, "r²SCAN-D4": 7.61, "B2GP-PLYP-D3(BJ)": 8.1, "CCSD(T)": 8.17}], "agreement": {"margin": 0.05, "all methods": {"on_each_member's_sign": {"agree": 3, "disagree": 0}, "on_each_pair's_order": {"agree": 3, "disagree": 0}}, "PBE0-D3(BJ) against ωB97M-V": {"on_each_member's_sign": {"agree": 3, "disagree": 0}, "on_each_pair's_order": {"agree": 3, "disagree": 0}, "mean_difference": -0.08, "mean_absolute_difference_as_percent_of_the_mean_size": 2.5, "mean_absolute_difference_in_changes_between_members_as_percent_of_their_mean_size": 15.8}, "r²SCAN-D4 against ωB97M-V": {"on_each_member's_sign": {"agree": 3, "disagree": 0}, "on_each_pair's_order": {"agree": 3, "disagree": 0}, "mean_difference": -0.15, "mean_absolute_difference_as_percent_of_the_mean_size": 4.0, "mean_absolute_difference_in_changes_between_members_as_percent_of_their_mean_size": 23.6}, "B2GP-PLYP-D3(BJ) against ωB97M-V": {"on_each_member's_sign": {"agree": 3, "disagree": 0}, "on_each_pair's_order": {"agree": 3, "disagree": 0}, "mean_difference": 0.0267, "mean_absolute_difference_as_percent_of_the_mean_size": 1.6, "mean_absolute_difference_in_changes_between_members_as_percent_of_their_mean_size": 7.1}, "CCSD(T) against ωB97M-V": {"on_each_member's_sign": {"agree": 3, "disagree": 0}, "on_each_pair's_order": {"agree": 3, "disagree": 0}, "mean_difference": 0.09, "mean_absolute_difference_as_percent_of_the_mean_size": 1.9, "mean_absolute_difference_in_changes_between_members_as_percent_of_their_mean_size": 8.4}}}, {"quantity": "the adiabatic ionisation energy, in eV", "methods_and_checks": ["Single points in PySCF, in a triple-zeta basis with diffuse functions (quadruple zeta for CCSD(T)), on ωB97X-D3(BJ) structures, with a shared spin–orbit shift and, unless the value is vertical, zero-point energy. A member may never have been made. Each ion has the lowest form that any start reached. Other isomers weren't searched for, and may lie lower. The check that follows covers only the members that are marked as within it. On 23 measured adiabatic ionisation energies of transition metals' compounds (small oxides, carbonyls, Cp compounds and three monofluorides), ωB97M-V is off by a mean of 0.22 eV (2.9%), which passes the limit of 5% that was set beforehand, as do its trends."], "members": [{"member": "LaMe", "ωB97M-V": 5.35, "PBE0-D3(BJ)": 5.36, "r²SCAN-D4": 5.4, "B2GP-PLYP-D3(BJ)": 5.45, "CCSD(T)": 5.56}, {"member": "LaMe2", "ωB97M-V": 5.11, "PBE0-D3(BJ)": 5.21, "r²SCAN-D4": 5.2, "B2GP-PLYP-D3(BJ)": 5.23, "CCSD(T)": 5.21}, {"member": "LaMe3", "ωB97M-V": 7.32, "PBE0-D3(BJ)": 7.22, "r²SCAN-D4": 7.09, "B2GP-PLYP-D3(BJ)": 7.23, "CCSD(T)": 7.3}], "agreement": {"margin": 0.05, "all methods": {"on_each_member's_sign": {"agree": 3, "disagree": 0}, "on_each_pair's_order": {"agree": 3, "disagree": 0}}, "PBE0-D3(BJ) against ωB97M-V": {"on_each_member's_sign": {"agree": 3, "disagree": 0}, "on_each_pair's_order": {"agree": 3, "disagree": 0}, "mean_difference": 0.00333, "mean_absolute_difference_as_percent_of_the_mean_size": 1.2, "mean_absolute_difference_in_changes_between_members_as_percent_of_their_mean_size": 9.0}, "r²SCAN-D4 against ωB97M-V": {"on_each_member's_sign": {"agree": 3, "disagree": 0}, "on_each_pair's_order": {"agree": 3, "disagree": 0}, "mean_difference": -0.03, "mean_absolute_difference_as_percent_of_the_mean_size": 2.1, "mean_absolute_difference_in_changes_between_members_as_percent_of_their_mean_size": 14.5}, "B2GP-PLYP-D3(BJ) against ωB97M-V": {"on_each_member's_sign": {"agree": 3, "disagree": 0}, "on_each_pair's_order": {"agree": 3, "disagree": 0}, "mean_difference": 0.0433, "mean_absolute_difference_as_percent_of_the_mean_size": 1.7, "mean_absolute_difference_in_changes_between_members_as_percent_of_their_mean_size": 9.5}, "CCSD(T) against ωB97M-V": {"on_each_member's_sign": {"agree": 3, "disagree": 0}, "on_each_pair's_order": {"agree": 3, "disagree": 0}, "mean_difference": 0.0967, "mean_absolute_difference_as_percent_of_the_mean_size": 1.9, "mean_absolute_difference_in_changes_between_members_as_percent_of_their_mean_size": 10.4}}}, {"quantity": "the adiabatic electron affinity, in eV", "methods_and_checks": ["Single points in PySCF, in a triple-zeta basis with diffuse functions (quadruple zeta for CCSD(T)), on ωB97X-D3(BJ) structures, with a shared spin–orbit shift and, unless the value is vertical, zero-point energy. A member may never have been made. Each ion has the lowest form that any start reached. Other isomers weren't searched for, and may lie lower. The check that follows covers only the members that are marked as within it. On 36 measured adiabatic electron affinities of transition metals' compounds (mostly oxides and carbonyls, with only two halides), ωB97M-V is off by a mean of 0.20 eV (9.8%), which passes the limit of 12% that was set beforehand, as do its trends."], "members": [{"member": "LaMe", "note": "In the reference determinant of B2GP-PLYP-D3(BJ), LaMe⁻ is a mixture of spins (⟨S²⟩ is 0.97, against 0.75 for a pure doublet), which makes B2GP-PLYP-D3(BJ) less sure.", "ωB97M-V": 0.53, "PBE0-D3(BJ)": 0.63, "r²SCAN-D4": 0.63, "B2GP-PLYP-D3(BJ)": 0.53, "CCSD(T)": 0.65}, {"member": "LaMe2", "ωB97M-V": 0.81, "PBE0-D3(BJ)": 0.71, "r²SCAN-D4": 0.59, "B2GP-PLYP-D3(BJ)": 0.81, "CCSD(T)": 1.01}, {"member": "LaMe3", "ωB97M-V": 0.58, "PBE0-D3(BJ)": 0.69, "r²SCAN-D4": 0.7, "B2GP-PLYP-D3(BJ)": 0.69, "CCSD(T)": 0.75}], "agreement": {"margin": 0.05, "all methods": {"on_each_member's_sign": {"agree": 3, "disagree": 0}, "on_each_pair's_order": {"agree": 0, "disagree": 1, "too_close_to_tell": 2}}, "PBE0-D3(BJ) against ωB97M-V": {"on_each_member's_sign": {"agree": 3, "disagree": 0}, "on_each_pair's_order": {"agree": 1, "disagree": 0, "too_close_to_tell": 2}, "mean_difference": 0.0367, "mean_absolute_difference_as_percent_of_the_mean_size": 16.1, "mean_absolute_difference_in_changes_between_members_as_percent_of_their_mean_size": 75.0}, "r²SCAN-D4 against ωB97M-V": {"on_each_member's_sign": {"agree": 3, "disagree": 0}, "on_each_pair's_order": {"agree": 0, "disagree": 1, "too_close_to_tell": 2}, "mean_difference": 0.0, "mean_absolute_difference_as_percent_of_the_mean_size": 22.9, "mean_absolute_difference_in_changes_between_members_as_percent_of_their_mean_size": 121.4}, "B2GP-PLYP-D3(BJ) against ωB97M-V": {"on_each_member's_sign": {"agree": 3, "disagree": 0}, "on_each_pair's_order": {"agree": 2, "disagree": 0, "too_close_to_tell": 1}, "mean_difference": 0.0367, "mean_absolute_difference_as_percent_of_the_mean_size": 5.7, "mean_absolute_difference_in_changes_between_members_as_percent_of_their_mean_size": 39.3}, "CCSD(T) against ωB97M-V": {"on_each_member's_sign": {"agree": 3, "disagree": 0}, "on_each_pair's_order": {"agree": 2, "disagree": 0, "too_close_to_tell": 1}, "mean_difference": 0.163, "mean_absolute_difference_as_percent_of_the_mean_size": 25.5, "mean_absolute_difference_in_changes_between_members_as_percent_of_their_mean_size": 28.6}}}, {"quantity": "the peak of the total cross section for ionisation by electrons, in Å²", "methods_and_checks": ["The binary-encounter-Bethe (BEB) model, on PySCF's Hartree–Fock orbitals with its threshold moved to DFT's ionisation energy, or on G₀W₀'s levels from ωB97X-D3(BJ). Both have core potentials beyond Ne. On 1 measured peak cross section of a transition metal's compound, BEB on Hartree–Fock's levels is off by 0.30 Å² (2.0%), but that is too few to judge."], "members": [{"member": "LaMe", "BEB on Hartree–Fock's levels": 11.8, "BEB on G₀W₀'s levels": 12.5}, {"member": "LaMe2", "BEB on Hartree–Fock's levels": 13.7, "BEB on G₀W₀'s levels": 15.2}, {"member": "LaMe3", "BEB on Hartree–Fock's levels": 17.0, "BEB on G₀W₀'s levels": 18.2}], "agreement": {"BEB on G₀W₀'s levels against BEB on Hartree–Fock's levels": {"on_each_member's_sign": {"agree": 3, "disagree": 0}, "on_each_pair's_order": {"agree": 3, "disagree": 0}, "mean_difference": 1.13, "mean_absolute_difference_as_percent_of_the_mean_size": 8.0, "mean_absolute_difference_in_changes_between_members_as_percent_of_their_mean_size": 15.4}}}, {"quantity": "the mean static electronic polarisability, in Å³", "methods_and_checks": ["ωB97M-V without its VV10 term, in PySCF, with all electrons in x2c-TZVPPall and diffuse functions. The polarisability is the electronic part alone, from the dipole in small static fields. The check that follows covers only the members that are marked as within it. On 16 measured polarisabilities (of hydrides, halides, three metallocenes and OsO4), ωB97M-V is off by a mean of 0.31 Å³ (3.6%), which passes the limit of 6% that was set beforehand, as do its trends."], "members": [{"member": "LaMe", "ωB97M-V": 29.4}, {"member": "LaMe2", "ωB97M-V": 28.6}, {"member": "LaMe3", "ωB97M-V": 14.6}]}]}